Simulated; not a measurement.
{"fragment": "cyclo[C(CH3)CH2CH2CH2CH2]", "formula": "C6H11", "face": "ScSi(010)", "about": "Part of a network of reactions for the thermal atomic layer deposition of ScSi on itself. The slab was cut from the crystal at rev-vdW-DF2's lattice (a = 3.975, b = 9.870, c = 3.658 Å), and is 7.6 Å thick, with its lowest 50% of atoms held and Sc and Si outermost. In rev-vdW-DF2 it had the lowest surface energy of 26 endings of 9 low-index faces that aren't polar, each in its smallest cell, at chemical potentials midway between those of the film's equilibria with its two neighbouring solids. In rev-vdW-DF2's tests of this slab with Cl, CO and an adatom, a finer k-mesh than the energies' moved an energy of adsorption by up to 0.01 eV (0.6%), a wider cell (where the site was the same) by 0.007 eV (0.3%), and more held layers by 0.02 eV (1.1%), where the percentages are of those energies' mean size. Its low work function can bring the program's warning of density in the vacuum, but 7.5 Å more vacuum moved the energies of HN(CH₃)₂, CH₃ and Br by at most 0.001 eV (0.1% of their binding).", "method": "Plane-wave PAW DFT. rev-vdW-DF2 made the structures and vibrations, from starts that learned potentials proposed, and r²SCAN+rVV10, optB88-vdW and RPBE are single points on those structures. optB88-vdW is close kin to rev-vdW-DF2, so their agreement shows little, and RPBE has no dispersion, so it binds large fragments too weakly. A star marks what is adsorbed. Each fragment is alone in its cell on a clean face, where a film that grows is crowded and rough. Energies are electronic, with no zero-point energy unless they say so. The slab is Sc32Si32, with its lowest 32 atoms held, in a cell of 1.16 nm² by 25 Å, with a dipole correction. Its k-mesh is 2×2 shifted for structures and 3×3 for energies, which are extrapolated from a Gaussian smearing of 0.2 eV. Each energy had a search for lower electronic states. rev-vdW-DF2's also tested for a magnet, and the other methods have spin only where it found one. Free molecules and solids were relaxed in rev-vdW-DF2 too, in cells and meshes of their own, and each method has one cutoff for them and the slab. Atoms count as bonded within 1.22 times the sum of their covalent radii plus 0.1 Å, and hollows of different stacking aren't told apart. Wavenumbers are with the slab held still, so by the reduced mass the stretch of a bond to one of its atoms is too low, by up to about half where that atom is much the lighter.", "search": "The learned potential PET-MAD relaxed 112 starts, which were made by docking it at random sites. It then tried 96 changes to the lowest. Another learned potential relaxed 144 more starts. DFT relaxed 5 of the proposed structures.", "known_errors": ["Against 9 binding energies of H, O and small molecules on Ru, Rh and Ir, derived from measurements, the mean absolute error was 0.33 eV (29% of the mean size) in rev-vdW-DF2, 0.49 (43%) in r²SCAN+rVV10, 0.33 (29%) in optB88-vdW and 0.29 (25%) in RPBE. In rev-vdW-DF2, all of them were too strong. RPBE's error is mostly that of NH₃ and two alkanes, which it binds too weakly or not at all. In rev-vdW-DF2, 7 differences between them of over 0.2 eV (0.61 on average) were 25% off, and 100% had the right sign. So rev-vdW-DF2 missed our pass mark (0.2 eV and 25%, with differences under 50% off and 85% right in sign). Trends between faces are barely tested. No measured case had a halogen, a precursor or a large ligand, or was on Mo or a compound.", "A random 75 early fragments were searched again, about three times as hard and from another seed. In rev-vdW-DF2 that found a state over 0.1 eV lower (3% of a mean formation energy) in 6 of them, by at most 0.8 eV. The larger ones among them had had about 50 to 65 starts on PET-MAD, where later ones have 112."], "formation_energy_eV": {"reaction": "6 CH4(g) → cyclo[C(CH3)CH2CH2CH2CH2]* + 6.5 H2(g)", "rev-vdW-DF2": 3.77, "r²SCAN+rVV10": 4.33, "optB88-vdW": 3.71, "RPBE": 5.7, "range": "1.99 eV, 45% of their mean size (0.62 eV without RPBE)", "signs": "agree"}, "in_rev-vdW-DF2": {"bonded": "C to 1 Sc (×3); C to 2 Sc", "bonds_to_the_slab_Å": {"C1–Sc(s)": [2.5], "C5–Sc(s)": [2.36, 2.67], "C6–Sc(s)": [2.78], "C15–Sc(s)": [2.79]}, "own_bonds_Å": {"C1–C5": 1.52, "C5–C6": 1.53, "C6–C9": 1.55, "C9–C12": 1.55, "C5–C15": 1.53, "C12–C15": 1.55}, "bader_charge_e": -0.71, "bader_charges_e": {"C1": -0.08, "C5": -0.35, "C6": -0.01, "C9": 0.03, "C12": 0.03, "C15": -0.01}, "work_function_eV": {"clean": 2.93, "with_it": 2.74}, "d_band_centre_of_the_bonded_atoms_when_clean_eV": 1.38, "largest_move_of_a_slab_atom_Å": 0.3, "wavenumbers_cm-1": "58 68 72 95 126 182 191 274 337 360 396 620 633 737 782 797 874 887 897 932 997 1011 1027 1040 1114 1157 1164 1199 1216 1273 1275 1286 1302 1327 1425 1434 1439 1449 1459 1483 2662 2670 2747 2800 2896 2942 2951 2962 2965 2974 2994", "poses_and_their_eV_above_it_on_the_structures_mesh": [["C to 1 Sc (×3); C to 2 Sc", 0.0], ["C to 1 Sc (×2); H to 1 Sc (×2); C to 2 Sc", 0.06], ["C to 1 Sc (×2); H to 1 Sc (×3); C to 2 Sc", 0.06], ["C to 2 Sc; C to 1 Sc (×2); H to 1 Sc (×2)", 0.08]], "structure_Å": "C1 0.00 0.00 2.61; H2 1.05 -0.20 2.29; H3 0.07 0.08 3.72; H4 -0.28 1.03 2.29; C5 -0.97 -1.05 2.11; C6 -0.65 -2.45 2.66; H7 -1.13 -3.26 2.05; H8 0.43 -2.68 2.63; C9 -1.26 -2.51 4.08; H10 -0.50 -2.27 4.84; H11 -1.63 -3.53 4.32; C12 -2.40 -1.46 4.09; H13 -2.20 -0.68 4.84; H14 -3.38 -1.89 4.34; C15 -2.39 -0.84 2.67; H16 -2.70 0.21 2.64; H17 -3.16 -1.39 2.06; Sc(s) 0.26 0.29 0.15; Sc(s) -1.94 -2.10 0.22"}, "run_times": ["a search for a fragment's poses with the learned potential PET-MAD (81 atoms): 671 s on 16 vCPUs (AMD EPYC).", "relaxations with a learned potential, and not DFT (81 atoms): 22 s on one shared H100.", "rev-vdW-DF2 relaxation of a slab, 6 runs (64 to 81 atoms): 66 to 274 s each on 16 vCPUs (AMD EPYC, Intel Xeon).", "rev-vdW-DF2 single point on a slab, with a search for lower electronic states, 4 runs (64 to 81 atoms): 26 to 489 s each on 16 vCPUs (AMD EPYC, Intel Xeon).", "r²SCAN+rVV10 single point on a slab, with a search for lower electronic states, 2 runs (64 to 81 atoms): 99 to 223 s each on 16 vCPUs (AMD EPYC, Intel Xeon).", "optB88-vdW single point on a slab, with a search for lower electronic states, 2 runs (64 to 81 atoms): 34 to 56 s each on 16 vCPUs (AMD EPYC, Intel Xeon).", "RPBE single point on a slab, with a search for lower electronic states, 2 runs (64 to 81 atoms): 38 to 48 s each on 16 vCPUs (Intel Xeon).", "rev-vdW-DF2 force constants of an adsorbate by finite differences in the DFT code, 3 runs (81 atoms): 436 to 1,435 s each on 16 vCPUs (AMD EPYC, Intel Xeon)."]}